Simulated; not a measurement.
{"formula": "K3Fe2Se4", "space_group": "Pnma", "property": "magnetic ordering temperature, exchange couplings and magnons", "method": {"name": "r²SCAN linear response, with a classical Monte Carlo", "program": "The DFT code and UppASD 6.0.2", "known_error": "On insulators it came within a fifth of the measured ordering temperature for 10 of 16 in our first test, but within a quarter for only 3 of 11 in a second, where it gave 0.5 to 5 times the measured one."}, "notes": ["The spins are turned slightly, with all the electrons free to relax, and the energy is mapped on E = −Σ J e·e over pairs of unit vectors, so a positive J favours parallel spins.", "The magnons are from linear spin-wave theory without anisotropy.", "The response is on a k-mesh of 24 points, with 372 empty bands and a smearing of 0.05 eV.", "The Curie–Weiss temperature is much rougher than an ordering temperature, and can have the wrong sign where couplings compete.", "A coupling's neighbours are the number of such pairs that an atom of its first site has, on average.", "With the same couplings, quantum spins S would have mean-field and Curie–Weiss temperatures (S + 1)/S times as large as these classical ones.", "For Cr, Mn, Fe and Ni, r²SCAN's couplings are about 1.1 to 1.7 times too strong (judging by Alaei et al., arXiv:2504.15764). Classical spins order too low, which partly hides that in the temperature.", "An element's sites are numbered as they come in the structure.", "The remaining notes are on the crystal's structure and ground state.", "Without a U, the gap in r²SCAN+rVV10 of a compound with moments on an open d shell can be several times too narrow.", "r²SCAN+rVV10 can choose the wrong magnetic order, or give one to a crystal that really has none."], "caution": "Some of these results are doubtful; see the notes after them.", "structure": {"cell": {"a": 7.434, "b": 11.078, "c": 11.983}, "sites": [["K", "4c", 0.0848, 0.25, 0.2359], ["K", "8d", 0.0703, 0.0703, 0.8654], ["Fe", "8d", 0.0468, 0.1296, 0.5295], ["Se", "4c", 0.3037, 0.25, 0.4654], ["Se", "4c", 0.4025, 0.25, 0.8291], ["Se", "8d", 0.1573, 0.557, 0.6121]], "relaxed_in": "r²SCAN+rVV10", "starting_structure": "a measured one from the Crystallography Open Database"}, "values": {"neel_temperature_K": null, "mean_field_temperature_K": 856, "curie_weiss_temperature_K": -184, "model_keeps_the_order": true, "magnon_bandwidth_meV": 132, "fastest_magnon_speed_km_per_s": 31, "slowest_magnon_speed_km_per_s": 3.0, "mean_spins_with_what_they_induce_μB": {"Fe": 4.28}, "chief_couplings": [{"pair": "Fe–Fe", "distance_Å": 2.67, "neighbours": 1, "spins": "parallel", "J_meV": 92.8}, {"pair": "Fe–Fe", "distance_Å": 3.04, "neighbours": 1, "spins": "opposed", "J_meV": -133.9}, {"pair": "Fe–Fe", "distance_Å": 5.63, "neighbours": 2, "spins": "opposed", "J_meV": 2.3}, {"pair": "Fe–Fe", "distance_Å": 7.9, "neighbours": 2, "spins": "parallel", "J_meV": -0.9}, {"pair": "Fe–Fe", "distance_Å": 8.11, "neighbours": 2, "spins": "opposed", "J_meV": -0.9}]}, "ground_state": {"method": "r²SCAN+rVV10", "program": "dft", "energy_above_hull_meV_per_atom": 0, "magnetic_order": "antiferromagnetic"}, "notes_on_the_results": {"notes": ["In this calculation it is an insulator. The moments on Se1 (0.16 μB) and Se2 (0.19 μB) count as induced, and not as spins.", "All of one atom's couplings add up to: Fe +221 meV. In such a sum each counts as positive where it favours this order. The model fades them out between 7 and 14 Å, and each sum is of the faded ones, though the chief couplings are given whole. In the model, parallel spins lie 134 meV per spin above this order, with the structure held.", "In the model this order is stable against every small turn, so no spiral, canting or other order lies lower.", "In a classical Monte Carlo (UppASD) it orders at 72 K, against 856 K in mean field. Its couplings of over a twentieth of the strongest join the spins only into chains. The Monte Carlo's figure then rests on what little holds the order together, and on the shape of the sample that was simulated, so it isn't given as a value. Whether and where the real crystal orders would also depend on quantum fluctuations and on the anisotropy, which is left out."]}, "run_times": {"this_property": ["r²SCAN single point (36 atoms, 16 k-points, spin-polarised, light settings): 17 s on 16 vCPUs (AMD EPYC).", "r²SCAN single point with exchange couplings (36 atoms, 24 k-points, spin-polarised): 14 min on 32 vCPUs (AMD EPYC).", "UppASD, classical Heisenberg Monte Carlo temperature scan with the model's ground state and spin waves (8 spins and 368 couplings per cell, supercells of some thousands of spins): 53 s on 16 vCPUs (AMD EPYC).", "Together these used 8.0 vCPU-hours."]}}